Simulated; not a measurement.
{"formula": "InSe", "space_group": "P6_3/mmc", "property": "point defect", "of": {"defect": "I on Se's site"}, "method": {"name": "r²SCAN+rVV10 supercell at one k-point, searched from several starting structures in PBEsol, corrected for its size, and set against HSE06's band edges", "program": "VASP 6.6.1, with our DFT code for the band edges and the permittivity, and pydefect 0.10.1 for the correction", "known_error": "Twenty donors' levels were 0.15 eV from measured ones on average, but the seven deeper than 0.1 eV were 0.4 off and the worst 1.4; formation energies were 0.5 eV off for Schottky and Frenkel pairs, nearly all in halides, and a like calculation of neutral oxygen vacancies was 0.8 eV off."}, "notes": ["Charges from +1 to −1 were calculated, in a supercell of 56 atoms whose images lie 10.6 Å apart. There, at one mean-value k-point, away from Γ, VASP relaxed ten defect structures with PBEsol, and then, with r²SCAN+rVV10, the best at each charge that the defect held. A relaxation stops, often at its first step in the second functional, once it is predicted to gain under 4 meV more in the first or 8 meV in the second, and that gain is counted. One that runs out of steps may have up to 50 meV left. The size correction (after Kumagai and Oba) uses a static permittivity of 7.4 to 10.5 by axis.", "I₂ is taken as no richer than at 1000 K and 1 bar, and all else is at 0 K.", "A DX centre isn't ruled out, since the search has missed that deep state of charge −1 in other such donors. Only the nearest neighbours are listed, so longer bonds may be left out."], "caution": "The crystal's structure or ground state is in some doubt; see the notes after the results.", "structure": {"cell": {"a": 4.017, "c": 16.931}, "sites": [["In", "4f", "1/3", "2/3", 0.1677], ["Se", "4f", "1/3", "2/3", 0.5928]], "relaxed_in": "r²SCAN+rVV10", "starting_structure": "a calculated one from the Materials Project"}, "values": {"host_band_gap_eV": 1.2, "stable_charges": [1, 0], "transition_levels": [{"charges": "+1/0", "above_valence_band_eV": 1.18, "below_conduction_band_eV": 0.02, "kind": "shallow donor"}], "formation_energy_with_fermi_level_at_valence_band_top_eV": {"+1": 0.08, "0": 1.26, "-1": 2.64}, "formation_energy_with_fermi_level_in_mid_gap_eV": 0.68, "growth_for_these_energies": {"favours_the_defect": "most", "chemical_potentials_from_elements_at_0_K_eV": {"I": -1.06, "Se": -1.31}, "in_equilibrium_with": ["I₂ gas at 1000 K and 1 bar", "elemental In"]}}, "ground_state": {"method": "r²SCAN+rVV10", "program": "our DFT code", "energy_above_hull_meV_per_atom": 0, "magnetic_order": "none"}, "notes_on_the_results": {"notes": ["Aligned by the mean electrostatic potential, HSE06's valence-band top lies 0.18 eV below r²SCAN+rVV10's, and its conduction-band bottom 0.17 eV above r²SCAN+rVV10's, whose gap is 0.84 eV with the supercell's settings. Unless it is said below, a deep level stays put while those edges move, so its depth changes by that edge's shift.", "The level (+1/0) is shallow: no deeper state of its electron was found by a search that began in PBEsol, and a hydrogen-like model with a calculated band mass of 0.13 free-electron masses binds it by roughly 0.021 eV. No negative state was found to be stable in the gap (though the crossing (+1/−1) lies only 0.08 eV inside the conduction band).", "At a charge of +1, it has 3 In at 2.95 Å, where Se had 3 In at 2.64 Å.", "At a charge of −1 it or the atoms near it can rearrange, but the best such structure that was found misses being stable by 0.18 eV where it comes nearest: it has 2 In at 2.88 Å, where Se had 3 In at 2.64 Å, and one In atom has moved 1.3 Å away from the defect's site.", "The remaining notes are on the crystal's structure and ground state.", "At its size, the gap in r²SCAN+rVV10 is typically 20 to 40% too narrow, by our tests, and can be under half the real one."]}, "run_times": {"this_property": ["Our DFT code, r²SCAN single point, 2 runs (8 atoms): 5 s (72 k-points) and 9 s (243 k-points) on 4 vCPUs (Intel Xeon 6975P-C).", "Our DFT code, r²SCAN single point with band energies, 3 runs (8 atoms): from 6 s (98 k-points, bands at 4 k-points) to 9 s (128 k-points, bands at 78 k-points) on 4 vCPUs, summing to 23 s.", "Our DFT code, HSE06 single point (8 atoms, 98 k-points): 26 s on 16 vCPUs (AMD EPYC).", "Our DFT code, r²SCAN DFPT Γ-point phonons, permittivity and Born charges with their ground state (8 atoms, 128 k-points, 128-point k-mesh for the density and further k-points of its own for the field's response): 24 s on 16 vCPUs (AMD EPYC).", "pydefect, finite-size charge corrections, 9 runs: 2 to 3 s each on 4 vCPUs (AMD EPYC), summing to 20 s.", "Its runs, timed or not, include those on the perfect crystal, and any on an element, but not those behind its hull of competing phases."]}}